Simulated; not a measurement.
{"formula": "Gd2B5", "space_group": "P2_1/c", "property": "electric field gradients and quadrupole couplings", "method": {"name": "r²SCAN", "program": "dft", "known_error": "In our tests on 74 crystals, none a known magnet or with a U, 83 quadrupole couplings lay typically 10% from the measured ones, but small ones can be far off, and in four salts with nearly degenerate d orbitals Fe's Mössbauer splittings were mostly 1.6 to 3 times too large."}, "notes": ["The gradients are for atoms at rest. Vzz is the tensor's principal value of largest size. A coupling is the size of eQVzz/h, for the isotope's tabulated quadrupole moment Q (Stone, IAEA, INDC(NDS)-0833, 2021). A site's number counts its element's sites in the structure's order.", "Spin–orbit coupling is left out, which can move the gradients at and beside Gd. In our tests it moved some heavy elements' by next to nothing, and Bi's in Bi₂Se₃ by over half.", "The gradient at Gd1 and Gd2 is less sure than the known error says: in our tests on three metals, Gd's was 0.4 to 1.6 times the measured one.", "The gradients are those of the magnetic state, whose order, uneven filling of the orbitals or slight distortion can give a site a gradient or an asymmetry that the structure's symmetry forbids. Where it makes a site's atoms differ, the largest is given. An NQR line leaves out the hyperfine field of that order, which would split it.", "The remaining notes are on the crystal's structure and ground state.", "r²SCAN can choose the wrong magnetic order in a metal."], "caution": "Some of these results are doubtful; see the notes after them.", "structure": {"cell": {"a": 7.126, "b": 7.163, "c": 7.178, "beta": 102.23}, "sites": [["Gd", "4e", 0.2317, 0.191, 0.1301], ["Gd", "4e", 0.2399, 0.6844, 0.2569], ["B", "4e", 0.0775, 0.5069, 0.9298], ["B", "4e", 0.3157, 0.5016, 0.9623], ["B", "4e", 0.4971, 0.1728, 0.4603], ["B", "4e", 0.4972, 0.5386, 0.8266], ["B", "4e", 0.4996, 0.5901, 0.5902]], "relaxed_in": "r²SCAN", "starting_structure": "a measured one from the Crystallography Open Database"}, "values": {"sites": {"Gd1": {"Vzz_1e21_V_per_m2": 13.0, "asymmetry": 0.9, "isotope": "155Gd", "quadrupole_coupling_size_MHz": 399, "highest_NQR_line_MHz": 225}, "Gd2": {"Vzz_1e21_V_per_m2": -15.5, "asymmetry": 0.93, "isotope": "155Gd", "quadrupole_coupling_size_MHz": 476, "highest_NQR_line_MHz": 270}, "B1": {"Vzz_1e21_V_per_m2": -1.62, "asymmetry": 0.43, "Vzz_axis": "at 29° to its shortest bond (to B)", "isotope": "11B", "quadrupole_coupling_size_MHz": 1.59, "highest_NQR_line_MHz": 0.821}, "B2": {"Vzz_1e21_V_per_m2": -0.82, "asymmetry": 0.25, "Vzz_axis": "along a (towards a neighbouring B)", "isotope": "11B", "quadrupole_coupling_size_MHz": 0.808, "highest_NQR_line_MHz": 0.408}, "B3": {"Vzz_1e21_V_per_m2": -0.55, "asymmetry": 0.28, "Vzz_axis": "along b (towards a neighbouring B)", "isotope": "11B", "quadrupole_coupling_size_MHz": 0.54, "highest_NQR_line_MHz": 0.273}, "B4": {"Vzz_1e21_V_per_m2": -0.54, "asymmetry": 0.18, "Vzz_axis": "towards a neighbouring B", "isotope": "11B", "quadrupole_coupling_size_MHz": 0.533, "highest_NQR_line_MHz": 0.268}, "B5": {"Vzz_1e21_V_per_m2": 0.77, "asymmetry": 0.36, "Vzz_axis": "at 87° to its shortest bond (to B)", "isotope": "11B", "quadrupole_coupling_size_MHz": 0.755, "highest_NQR_line_MHz": 0.386}}}, "ground_state": {"method": "r²SCAN", "program": "dft", "energy_above_hull_meV_per_atom": 0, "magnetic_order": "antiferromagnetic"}, "notes_on_the_results": {"notes": ["By Löwdin's projections, B1's p orbital along the axis of Vzz holds 0.93 electrons, and the two across it 0.84 each on average; B2's p orbital along the axis of Vzz holds 0.89 electrons, and the two across it 0.80 each on average; B5's p orbital along the axis of Vzz holds 0.86 electrons, and the two across it 0.87 each on average. These counts move charge from anions to cations, so they compare only between sites with like neighbours, and to about 0.03 electron. In our tests an imbalance of under 0.2 electron followed the gradient poorly.", "At Gd1 and Gd2, a coarser mesh of k-points may change the gradient by up to a quarter, or by 0.04 × 10²¹ V/m² where it is small.", "Where the asymmetry is near 1, Vzz's sign and axis say little."]}, "run_times": {"this_property": ["r²SCAN single point with electric field gradients, 2 runs (28 atoms, spin-polarised): 2.3 min (150 k-points) and 3.2 min (280 k-points) on 16 vCPUs (AMD EPYC).", "r²SCAN single point (28 atoms, 240 k-points, spin-polarised): 4.0 min on 16 vCPUs (AMD EPYC).", "Together these used 2.5 vCPU-hours."]}}